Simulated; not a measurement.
{"title": "Solution and diffusion of N in amorphous Mo₂C", "host": "amorphous Mo₂C", "guest": "N", "method": "Plane-wave PAW DFT in VASP 6.6.1, as means over periodic cells of 100 to 120 atoms that learned potentials quenched. The learned potential PET-MAD-S 1.6 mapped the guest's sites and hops. r²SCAN chose among them, and relaxed the lowest site and the highest saddle. PBEsol and RPBE are single points on those structures, scaled to their own volumes of the host, and may themselves prefer others. The searches, relaxations and vibrations used 400 eV, the k-point (¼, ¼, ¼), Gaussian smearing of 0.15 eV and, for most elements, cheaper PAW files. The final single points used 500 eV, a shifted 2×2×2 mesh and smearing of 0.1 eV, extrapolated to none, with the files C_GW_new, N_GW_new, Mo_sv. Atoms were moved without spin. r²SCAN's final run was repeated from starting moments for the glass alone, and for another structure if that or a rough test of its own gained over 0.01 eV. The lower counts, and the other methods have no spin. r²SCAN favours moments, so a few μB in a cell needn't mean that the real glass is magnetic. The potential's own forces on the glass alone were subtracted from it, and we added weak springs against the glass's rearrangements, which it puts too low. Sites and tops were ranked by DFT's single points, less the potential's estimate of their further relaxation, and it also chose the steps of DFT's relaxations. The highest saddle was converged on DFT's forces, has a negative curvature along its mode, and was relaxed to both sides. The energies of the other sites and tops are r²SCAN's single points at structures that the potential relaxed, and so are too high, and can lie over the converged saddle. The chain's neighbours and jumps are all the potential's, and its sample of places is spread evenly over the potential's ranking.", "lab_check": "This sort of case hasn't been checked against measurements. For H in metallic glasses, the same calculation mostly gave barriers that were too high, by 30 to 80%, and too low a D.", "known_errors": "Six cells with H, O or F were repeated in r²SCAN in four ways: on a 3×3×3 mesh, at 600 eV with more exact PAW files, relaxed on the final settings, and in a second program (our DFT code). The activation energy of diffusion moved by at most 0.08 eV or 6%, and the solution energy by at most 0.03 eV or 14% for H, and 0.11 eV or 3% for O and F. The search can err by more. A harder map, from another seed, changed neither energy in three cells with H. In six with O or F it left the solution energy alone, and changed the activation energy by −7 to +3%, or once by −13% through a fall of the glass's own. In three with Cl it moved the solution energy by −0.9 to +0.2 eV (up to 70%), and the activation energy by −8 to +39%. Relaxing four more sites in DFT gave a lower total energy in 2 of 12 cells with O or F, by 8 and 24% of the activation energy, perhaps through falls of the glass's own. No other guest had these tests. They came before a further search, with the guest in each host atom's place, which a cell names if it had it. Between the cells of one glass, the activation energy of diffusion has a standard deviation of about 15%. The solution energy's is 0.06 eV for H in alloys and 0.2 eV in nitrides and carbides (of a typical 0.4 eV), 0.2 to 0.3 eV for N, O and F (about 10%), 0.3 to 0.4 eV for B, C and Cl (35 to 50%), and 0.2, 0.45 and 0.7 eV for He, S and Ar (about 20%). Br's is 0.7 eV, as large as its typical value. A smaller difference between two hosts may be chance.", "the_host": {"cells": "3 periodic cells with no surface, chosen from four or five for a low energy and no strong Bragg peak, though so small a cell can be partly ordered or demixed. Learned potentials quenched them from the melt (NEP89, under 1 GPa, at about 40 and 200 K/ps). The learned PET-MAD-S 1.6 annealed each briefly and kept whichever of 470 or more local disturbances, swaps of unlike atoms among them, lowered it, and r²SCAN relaxed it to about zero stress, in our DFT code, which also gave its density and modulus. Such a glass can still settle further, and a deposited film can be more porous, less pure or crystalline.", "atoms_in_a_cell": {"C": 36, "Mo": 72}, "density_g_cm3": 9.02, "rough_bulk_modulus_GPa": 280.0}, "definitions": "The guest is one added, neutral atom in a cell of fixed size. No atom is taken out, so a slow reaction with the film could end lower. Its solution energy is that of the lowest site found, over the glass and one atom's share of N₂ gas, in the same method. The activation energy of permeation is that of the highest saddle on the lowest chain of hops found that repeats without end, in whichever direction is easiest, from the same zero, and can be negative. That of diffusion is the difference of the two. Both are for a dilute guest that has found the lowest site, with no pores, surfaces or other guests, and none of the three includes vibrations. A chain restores the glass once in each period, so any easier way that leaves it changed, as by trading places with its atoms, is missed. Sites at which the potential shows that the glass has had a fall of its own aren't used. Where DFT still finds that the glass's moves at the site or the saddle lower it without the guest, that energy counts from the lower glass. The guest's own damage can hide such a fall, and none is taken out of the total energies of the chain and the other places. Vibrations are the guest's own, harmonic, with the host held, and at the saddle the two highest count. All three can be real there, since the unstable mode also moves the host. A zero-point term is to be added to its energy. D can be off by several orders of magnitude, and by most when cold. It's the chain's mean squared jump times the quantum harmonic rate from the lowest site over the highest saddle, with no tunnelling, no other sites filled and no other saddles. Its mean over the cells is geometric. A partial volume comes from the rise in pressure and the host's rough bulk modulus, and so does the estimated change at a relaxed volume, which isn't included in any value. Neighbours are at most 15% farther than the nearest atom, or 28% once each distance is divided by the sum of the two covalent radii. atoms_near gives the x, y and z from the guest, in Å, of the atoms within 3.4 Å. Charges are Bader's.", "means_over_the_cells": {"solution_energy_eV": {"r²SCAN": -1.21, "PBEsol": -1.48, "RPBE": -0.67}, "activation_energy_of_permeation_eV": {"r²SCAN": 1.23, "PBEsol": 1.08, "RPBE": 1.59}, "activation_energy_of_diffusion_eV": {"r²SCAN": 2.44, "PBEsol": 2.55, "RPBE": 2.26}, "zero-point_terms_eV": {"r²SCAN": {"solution_energy": 0.02, "activation_energy_of_permeation": 0.01, "activation_energy_of_diffusion": -0.02}}, "log10_of_D_in_m²_per_s": {"25 °C": {"r²SCAN": -47.8, "PBEsol": -49.8, "RPBE": -44.8, "spread": 5.0}, "100 °C": {"r²SCAN": -39.5, "PBEsol": -41.1, "RPBE": -37.1, "spread": 4.0}, "400 °C": {"r²SCAN": -24.9, "PBEsol": -25.7, "RPBE": -23.5, "spread": 2.2}}, "log10_of_the_ideal_gas's_pressure_in_bar_that_half_fills_the_lowest_site": {"25 °C": {"r²SCAN": -31.9, "PBEsol": -40.8, "RPBE": -13.6, "spread": 27.3}, "100 °C": {"r²SCAN": -23.6, "PBEsol": -30.8, "RPBE": -9.0, "spread": 21.8}, "400 °C": {"r²SCAN": -9.1, "PBEsol": -13.0, "RPBE": -0.9, "spread": 12.1}}}, "methods_agree_on_the_sign_of": {"solution_energy": true, "activation_energy_of_permeation": true}, "methods'_spread_as_a_%_of_the_activation_energy_of_diffusion": 12, "by_cell": {"cell 1": {"search": "On the potential, 220 starts, 100 shakes of the lower sites and 767 rough paths gave sites at 162 places over 1 Å apart, and 60 saddles. No saddles were found to join 21 of the paths that were refined, which count by their highest points. In its further search for the lowest site, 1110 starts had the guest in a host atom's place, and that atom in a hole beside it.", "solution_energy_eV": {"r²SCAN": -1.03, "PBEsol": -1.36, "RPBE": -0.51}, "activation_energy_of_permeation_eV": {"r²SCAN": 1.39, "PBEsol": 1.3, "RPBE": 1.79}, "activation_energy_of_diffusion_eV": {"r²SCAN": 2.42, "PBEsol": 2.65, "RPBE": 2.29}, "r²SCAN": {"lowest_site": {"neighbours_Å": "Mo 2.11, Mo 2.12, Mo 2.16, Mo 2.20, Mo 2.26, Mo 2.35", "charge_e": -1.41, "cell's_moment_μB": {"with_the_guest": 0.0, "glass_alone": 0.0}, "wavenumbers_per_cm": "380, 464, 608", "partial_volume_Å³": 2.1, "estimated_change_at_a_relaxed_volume_eV": -0.01, "host's_largest_move_Å": "C 2.42", "without_the_guest": "the glass relaxes to another state, at +0.24 eV on the searches' settings", "atoms_near": "Mo 0.57 -0.63 -1.93; Mo -0.24 -0.84 1.92; Mo 2.10 -0.36 0.34; Mo -2.07 -0.69 -0.33; Mo 0.92 1.67 1.21; Mo -0.92 1.63 -1.42; C 0.59 2.73 -0.59; Mo -2.38 1.21 1.63; Mo 2.06 1.65 -1.69; C 2.21 -1.99 -1.06; C -2.85 1.42 -0.41; C -2.40 -0.97 1.91"}, "highest_saddle": {"neighbours_Å": "Mo 1.87, Mo 1.98, Mo 2.05", "charge_e": -1.26, "cell's_moment_μB": {"with_the_guest": 0.0, "glass_alone": 0.0}, "wavenumbers_per_cm": "84i, 549, 760", "partial_volume_Å³": 10.2, "estimated_change_at_a_relaxed_volume_eV": -0.11, "host's_largest_move_Å": "C 1.51", "without_the_guest": "the glass relaxes to another state, at +0.27 eV on the searches' settings", "atoms_near": "Mo -0.67 1.44 0.99; Mo 1.43 0.35 -1.33; Mo -1.81 -0.85 -0.48; C -0.60 -1.05 -2.21; C 2.45 -1.04 -0.17; Mo 2.12 0.31 1.63; Mo 0.15 -1.23 2.57; C -1.56 -1.87 1.50; C 0.27 0.95 2.75; Mo 1.04 -2.31 -1.51; Mo -0.73 1.34 -2.61; Mo -0.20 -3.16 0.56"}, "total_energies_over_the_lowest_site's_on_the_searches'_settings_eV": {"an_even_sample_of_the_places": [["5 Mo", 1.22], ["4 Mo", 1.36], ["4 Mo", 1.69], ["6 Mo", 2.42], ["1 C, 5 Mo", 2.46], ["1 C, 5 Mo", 2.65], ["1 C, 5 Mo", 2.82], ["1 C, 3 Mo", 2.7], ["1 C, 5 Mo", 3.34], ["1 C, 4 Mo", 3.71]], "one_period_of_the_chain": [{"from": "6 Mo", "site_eV": 2.27, "jump_Å": 1.7, "through": "3 Mo", "converged_saddle_eV": 2.73}, {"from": "4 Mo", "site_eV": 2.06, "jump_Å": 0.8, "through": "4 Mo", "top_eV": 2.08}, {"from": "4 Mo", "site_eV": 2.27, "jump_Å": 0.3, "saddle": "none on the potential"}, {"from": "5 Mo", "site_eV": 2.29, "jump_Å": 1.1, "through": "5 Mo", "rough_path's_top_eV": 2.21}, {"from": "5 Mo", "site_eV": 1.04, "jump_Å": 1.9, "through": "4 Mo", "rough_path's_top_eV": 1.35}, {"from": "5 Mo", "site_eV": 1.01, "jump_Å": 0.0, "through": "5 Mo", "top_eV": 1.08}, {"from": "5 Mo", "site_eV": 1.05, "jump_Å": 0.7, "through": "7 Mo", "rough_path's_top_eV": 0.99}, {"from": "5 Mo", "site_eV": 0.74, "jump_Å": 1.8, "through": "5 Mo", "rough_path's_top_eV": 1.07}, {"from": "5 Mo", "site_eV": 1.09, "jump_Å": 0.9, "saddle": "none on the potential"}, {"from": "5 Mo", "site_eV": 1.49, "jump_Å": 0.7, "through": "6 Mo", "top_eV": 1.45}, {"from": "7 Mo", "site_eV": 1.32, "jump_Å": 3.0, "through": "4 Mo", "rough_path's_top_eV": 2.52}, {"from": "6 Mo", "site_eV": 0.73, "jump_Å": 3.0, "through": "4 Mo", "rough_path's_top_eV": 2.17}, {"from": "6 Mo", "site_eV": 1.16, "jump_Å": 1.8, "through": "4 Mo", "top_eV": 2.13}, {"from": "4 Mo", "site_eV": 1.65, "jump_Å": 0.8, "through": "5 Mo", "top_eV": 2.3}, {"from": "6 Mo", "site_eV": 2.4, "jump_Å": 2.3, "through": "4 Mo", "rough_path's_top_eV": 2.61}, {"from": "5 Mo", "site_eV": 0.67, "jump_Å": 1.9, "through": "5 Mo", "rough_path's_top_eV": 1.59}, {"from": "5 Mo", "site_eV": 1.55, "jump_Å": 2.6, "through": "4 Mo", "rough_path's_top_eV": 2.4}, {"from": "6 Mo", "site_eV": 2.26, "jump_Å": 0.0, "through": "6 Mo", "top_eV": 2.3}]}}}, "cell 2": {"search": "On the potential, 220 starts, 100 shakes of the lower sites and 758 rough paths gave sites at 168 places over 1 Å apart, and 70 saddles. No saddles were found to join 20 of the paths that were refined, which count by their highest points. In its further search for the lowest site, 1098 starts had the guest in a host atom's place, and that atom in a hole beside it.", "solution_energy_eV": {"r²SCAN": -1.47, "PBEsol": -1.67, "RPBE": -0.88}, "activation_energy_of_permeation_eV": {"r²SCAN": 1.24, "PBEsol": 1.0, "RPBE": 1.59}, "activation_energy_of_diffusion_eV": {"r²SCAN": 2.72, "PBEsol": 2.67, "RPBE": 2.48}, "r²SCAN": {"lowest_site": {"neighbours_Å": "Mo 2.06, Mo 2.10, Mo 2.11, Mo 2.13, Mo 2.13, Mo 2.24", "charge_e": -1.51, "cell's_moment_μB": {"with_the_guest": 0.0, "glass_alone": 0.0}, "wavenumbers_per_cm": "491, 570, 615", "partial_volume_Å³": 5.1, "estimated_change_at_a_relaxed_volume_eV": -0.03, "host's_largest_move_Å": "Mo 0.23", "without_the_guest": "the glass relaxes back", "atoms_near": "Mo 0.44 0.53 1.94; Mo 1.70 -1.20 -0.26; Mo -0.38 -0.23 -2.06; Mo -1.73 1.23 0.13; Mo 0.90 1.88 -0.47; Mo -1.35 -1.48 1.02; C 0.51 -2.67 0.88; C -1.82 -2.12 -1.08; C 0.71 1.42 -2.63; C -2.28 1.07 -2.06"}, "highest_saddle": {"neighbours_Å": "Mo 1.92, Mo 1.99, Mo 2.08, Mo 2.15", "charge_e": -1.32, "cell's_moment_μB": {"with_the_guest": 0.0, "glass_alone": 0.0}, "wavenumbers_per_cm": "138, 573, 789", "partial_volume_Å³": 8.3, "estimated_change_at_a_relaxed_volume_eV": -0.07, "host's_largest_move_Å": "C 1.34", "without_the_guest": "the glass relaxes to another state, at +0.35 eV on the searches' settings", "atoms_near": "Mo -0.06 1.87 -0.41; Mo 1.14 -0.77 -1.45; Mo 0.36 -1.08 1.74; Mo -1.49 -1.53 -0.21; C 0.54 -2.35 -0.15; C -1.70 -0.73 1.85; Mo 2.59 0.30 0.54; C 0.19 2.34 1.74; Mo -2.65 1.10 -0.76; C 0.45 1.59 -2.57; C -2.38 -0.59 -1.96; Mo -1.54 1.43 2.35"}, "total_energies_over_the_lowest_site's_on_the_searches'_settings_eV": {"an_even_sample_of_the_places": [["5 Mo", 0.52], ["5 Mo", 1.55], ["4 Mo", 2.56], ["4 Mo", 2.55], ["1 C, 5 Mo", 2.87], ["1 C, 4 Mo", 3.19], ["1 C, 4 Mo", 3.31], ["1 C, 4 Mo", 3.79], ["1 C, 4 Mo", 3.93], ["1 C, 4 Mo", 4.02]], "one_period_of_the_chain": [{"from": "4 Mo", "site_eV": 2.62, "jump_Å": 2.2, "through": "4 Mo", "converged_saddle_eV": 2.75}, {"from": "5 Mo", "site_eV": 2.6, "jump_Å": 1.7, "through": "5 Mo", "rough_path's_top_eV": 2.68}, {"from": "5 Mo", "site_eV": 1.84, "jump_Å": 0.1, "through": "5 Mo", "top_eV": 2.66}, {"from": "5 Mo", "site_eV": 2.14, "jump_Å": 1.6, "through": "4 Mo", "top_eV": 2.95}, {"from": "4 Mo", "site_eV": 2.79, "jump_Å": 0.1, "through": "4 Mo", "top_eV": 2.74}, {"from": "5 Mo", "site_eV": 2.97, "jump_Å": 2.9, "through": "4 Mo", "top_eV": 2.86}, {"from": "5 Mo", "site_eV": 0.83, "jump_Å": 1.1, "through": "5 Mo", "top_eV": 1.03}, {"from": "6 Mo", "site_eV": 0.9, "jump_Å": 0.6, "through": "5 Mo", "top_eV": 1.04}, {"from": "5 Mo", "site_eV": 1.0, "jump_Å": 1.7, "through": "6 Mo", "top_eV": 1.2}, {"from": "6 Mo", "site_eV": 0.86, "jump_Å": 1.8, "through": "6 Mo", "top_eV": 1.43}, {"from": "5 Mo", "site_eV": 0.4, "jump_Å": 2.5, "through": "5 Mo", "top_eV": 2.3}, {"from": "5 Mo", "site_eV": 1.34, "jump_Å": 0.8, "saddle": "none on the potential"}, {"from": "5 Mo", "site_eV": 2.29, "jump_Å": 1.9, "through": "5 Mo", "top_eV": 2.49}, {"from": "4 Mo", "site_eV": 1.47, "jump_Å": 0.4, "through": "4 Mo", "top_eV": 1.43}, {"from": "5 Mo", "site_eV": 1.36, "jump_Å": 0.9, "through": "5 Mo", "top_eV": 1.58}, {"from": "5 Mo", "site_eV": 1.23, "jump_Å": 1.6, "through": "5 Mo", "top_eV": 1.96}, {"from": "5 Mo", "site_eV": 1.76, "jump_Å": 0.2, "saddle": "none on the potential"}, {"from": "6 Mo", "site_eV": 1.78, "jump_Å": 2.3, "through": "3 Mo", "top_eV": 2.8}, {"from": "5 Mo", "site_eV": 2.41, "jump_Å": 0.5, "through": "4 Mo", "top_eV": 2.48}, {"from": "4 Mo", "site_eV": 2.46, "jump_Å": 0.2, "through": "4 Mo", "top_eV": 2.68}]}}}, "cell 3": {"search": "On the potential, 220 starts, 100 shakes of the lower sites and 551 rough paths gave sites at 168 places over 1 Å apart, and 59 saddles. No saddles were found to join 11 of the paths that were refined, which count by their highest points. In its further search for the lowest site, 1103 starts had the guest in a host atom's place, and that atom in a hole beside it.", "solution_energy_eV": {"r²SCAN": -1.13, "PBEsol": -1.4, "RPBE": -0.62}, "activation_energy_of_permeation_eV": {"r²SCAN": 1.05, "PBEsol": 0.94, "RPBE": 1.39}, "activation_energy_of_diffusion_eV": {"r²SCAN": 2.18, "PBEsol": 2.34, "RPBE": 2.01}, "r²SCAN": {"lowest_site": {"neighbours_Å": "Mo 1.98, Mo 2.00, Mo 2.10, Mo 2.11, Mo 2.20", "charge_e": -1.41, "cell's_moment_μB": {"with_the_guest": 0.0, "glass_alone": 0.0}, "wavenumbers_per_cm": "525, 566, 686", "partial_volume_Å³": 4.9, "estimated_change_at_a_relaxed_volume_eV": -0.03, "host's_largest_move_Å": "Mo 0.40", "without_the_guest": "the glass relaxes back", "atoms_near": "Mo 1.23 0.44 1.49; Mo -1.74 -0.93 0.32; Mo -0.84 1.91 0.28; Mo 1.03 1.03 -1.52; Mo 0.61 -2.00 -0.65; C -1.15 1.68 -1.94; C 2.58 -1.02 0.69; C 1.87 -0.93 -1.95; C -1.77 -1.17 2.29; Mo -1.54 -0.30 -2.83; Mo -1.74 0.96 2.62; C -1.41 -2.99 -0.18; C -3.13 -0.56 -1.16"}, "highest_saddle": {"neighbours_Å": "Mo 1.95, Mo 1.96, Mo 2.03, Mo 2.17", "charge_e": -1.31, "cell's_moment_μB": {"with_the_guest": 0.0, "glass_alone": 0.0}, "wavenumbers_per_cm": "408, 569, 749", "partial_volume_Å³": 10.8, "estimated_change_at_a_relaxed_volume_eV": -0.11, "host's_largest_move_Å": "C 0.89", "without_the_guest": "the glass relaxes back", "atoms_near": "Mo -0.24 1.54 1.18; Mo -1.57 -0.52 -1.06; Mo 1.46 -0.53 -1.31; Mo -0.62 -1.43 1.50; C 1.14 -2.18 0.46; C 0.10 -2.49 -0.49; C 1.56 1.04 2.17; C -0.62 2.21 -1.82; Mo 2.32 -0.99 1.69; Mo 2.65 1.72 0.55; Mo -2.92 0.05 1.48; Mo 1.38 2.57 -1.67"}, "total_energies_over_the_lowest_site's_on_the_searches'_settings_eV": {"an_even_sample_of_the_places": [["5 Mo", 0.81], ["5 Mo", 1.29], ["5 Mo", 1.59], ["5 Mo", 2.12], ["1 C, 5 Mo", 2.74], ["1 C, 5 Mo", 2.94], ["1 C, 5 Mo", 3.15], ["1 C, 4 Mo", 3.57], ["1 C, 4 Mo", 3.65], ["1 C, 5 Mo", 4.18]], "one_period_of_the_chain": [{"from": "4 Mo", "site_eV": 2.58, "jump_Å": 0.5, "through": "4 Mo", "converged_saddle_eV": 2.34}, {"from": "4 Mo", "site_eV": 2.16, "jump_Å": 1.4, "through": "4 Mo", "top_eV": 2.36}, {"from": "4 Mo", "site_eV": 1.54, "jump_Å": 1.3, "through": "3 Mo", "top_eV": 1.87}, {"from": "5 Mo", "site_eV": 0.83, "jump_Å": 1.7, "through": "5 Mo", "top_eV": 2.04}, {"from": "6 Mo", "site_eV": 1.84, "jump_Å": 1.9, "through": "5 Mo", "top_eV": 2.17}, {"from": "5 Mo", "site_eV": 1.05, "jump_Å": 1.2, "through": "4 Mo", "top_eV": 2.14}, {"from": "5 Mo", "site_eV": 2.17, "jump_Å": 1.1, "saddle": "none on the potential"}, {"from": "5 Mo", "site_eV": 0.72, "jump_Å": 1.3, "through": "4 Mo", "top_eV": 1.34}, {"from": "5 Mo", "site_eV": 0.9, "jump_Å": 1.3, "through": "4 Mo", "top_eV": 1.55}, {"from": "4 Mo", "site_eV": 1.38, "jump_Å": 1.5, "through": "4 Mo", "top_eV": 2.15}, {"from": "4 Mo", "site_eV": 2.18, "jump_Å": 2.2, "saddle": "none on the potential"}, {"from": "5 Mo", "site_eV": 0.21, "jump_Å": 2.2, "through": "3 Mo", "rough_path's_top_eV": 2.1}, {"from": "6 Mo", "site_eV": 1.43, "jump_Å": 0.1, "through": "6 Mo", "top_eV": 2.43}, {"from": "6 Mo", "site_eV": 1.69, "jump_Å": 0.2, "through": "6 Mo", "top_eV": 2.48}, {"from": "6 Mo", "site_eV": 2.23, "jump_Å": 1.6, "through": "4 Mo", "converged_saddle_eV": 2.07}, {"from": "4 Mo", "site_eV": 2.18, "jump_Å": 1.0, "through": "4 Mo", "top_eV": 2.34}, {"from": "4 Mo", "site_eV": 2.49, "jump_Å": 0.9, "through": "3 Mo", "top_eV": 2.59}]}}}}, "doubts": ["Some of these results are doubtful; see the notes after them."], "notes_on_the_results": {"doubts": ["In cell 1, at the lowest site one of the host's C atoms has moved 2.4 Å, to another place. The search can miss lower sites of that sort, and the way to this one wasn't calculated.", "In cell 2, the guest at another site set off a fall of the glass's own, of 0.48 eV in r²SCAN on the searches' settings, so this cell isn't fully settled. Counted from that lower glass, the site was less deep. That glass's own saddles weren't calculated, so the activation energies are unsure by about as much as the fall.", "In cell 3, the motion across the highest saddle is chiefly that of the host's atoms, so the guest's own vibrations give a poor prefactor."]}, "run_times": ["r²SCAN relaxation of the glass alone, in VASP, 3 runs (108 atoms): 437 to 522 s each on 16 vCPUs (AMD EPYC, Intel Xeon).", "a map of the guest's sites and hops on the learned potential PET-MAD-S 1.6, 3 runs (109 atoms): 3,472 to 8,099 s each on 32 vCPUs (AMD EPYC).", "r²SCAN single points, relaxations and vibrations at the guest's sites, in VASP, 8 runs (109 atoms): 515 to 2,580 s each on 32 vCPUs (AMD EPYC, Intel Xeon).", "final r²SCAN single point without spin, in VASP, 13 runs (108 to 109 atoms): 804 to 1,651 s each on 32 vCPUs (AMD EPYC, Intel Xeon).", "final r²SCAN single point with spin, in VASP, 3 runs (108 atoms): 2,179 to 2,571 s each on 32 vCPUs (Intel Xeon).", "r²SCAN single points with and without spin, in VASP, 10 runs (108 to 109 atoms): 387 to 695 s each on 16 vCPUs (AMD EPYC, Intel Xeon).", "final PBEsol single point without spin, in VASP, 13 runs (108 to 109 atoms): 298 to 669 s each on 32 vCPUs (AMD EPYC, Intel Xeon).", "final RPBE single point without spin, in VASP, 13 runs (108 to 109 atoms): 336 to 699 s each on 32 vCPUs (AMD EPYC, Intel Xeon).", "r²SCAN relaxation of the glass with its guest taken out, in VASP, 19 runs (108 atoms): 479 to 970 s each on 16 vCPUs (AMD EPYC, Intel Xeon).", "r²SCAN single points, saddles and vibrations along the guest's chains of hops, in VASP, 3 runs (109 atoms): 7,690 to 26,313 s each on 32 vCPUs (AMD EPYC, Intel Xeon).", "the guest in the host's atoms' places, on the learned potential PET-MAD-S 1.6, 3 runs (109 atoms): 1,475 to 1,705 s each on 32 vCPUs (AMD EPYC, Intel Xeon).", "r²SCAN single points of the guest's gas or crystal, in VASP (2 atoms): 238 s on 16 vCPUs (Intel Xeon).", "PBEsol single points of the guest's gas or crystal, in VASP (2 atoms): 214 s on 16 vCPUs (AMD EPYC).", "RPBE single points of the guest's gas or crystal, in VASP (2 atoms): 328 s on 16 vCPUs (AMD EPYC)."]}